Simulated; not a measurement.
{"formula": "Ca3LaP3", "space_group": "P2_13", "property": "effective masses", "method": {"name": "r²SCAN without spin–orbit coupling or phonons, as the bare bands' conductivity masses, averaged over each edge's carriers at 300 K", "program": "The DFT code and BoltzTraP2 26.3.1", "known_error": "In our tests against HSE06 with spin–orbit coupling, r²SCAN's mean masses were 8% off for the electrons of 12 semiconductors and 13% off for the holes of nine, which were mostly too light."}, "notes": ["The distance to the next band is the least at one k-point, among the states within 0.1 eV of the edge.", "Spin–orbit coupling splits a degenerate valence top, and in our tests on nine cubic crystals made the holes' density-of-states mass 1.8 times lighter.", "The remaining notes are on the crystal's structure and ground state.", "The gap in r²SCAN is typically 20 to 30% too narrow, by our tests."], "structure": {"cell": {"a": 8.844}, "sites": [["Ca", "4a", 0.0648, 0.0648, 0.0648], ["Ca", "4a", 0.5688, 0.5688, 0.5688], ["Ca", "4a", 0.8123, 0.8123, 0.8123], ["La", "4a", 0.3151, 0.3151, 0.3151], ["P", "12b", 0.0002, 0.2501, 0.3761]], "relaxed_in": "r²SCAN", "starting_structure": "a calculated one from the Alexandria database"}, "values": {"electron_mass_mₑ": 2.0, "electron_density_of_states_mass_mₑ": 4.7, "effective_density_of_conduction_states_at_300_K_per_cm3": 2.6e+20, "conduction_bottom_at": "Γ", "distance_to_the_next_conduction_band_eV": 0.0, "hole_mass_mₑ": 0.51, "hole_density_of_states_mass_mₑ": 0.99, "effective_density_of_valence_states_at_300_K_per_cm3": 2.5e+19, "valence_top_at": "Γ", "distance_to_the_next_valence_band_eV": 0.0}, "ground_state": {"method": "r²SCAN", "program": "dft", "energy_above_hull_meV_per_atom": 0, "magnetic_order": "none"}, "notes_on_the_results": {"notes": ["Two bands meet at the conduction bottom.", "Three bands meet at the valence top."]}, "run_times": {"this_property": ["r²SCAN single point with band energies, 6 runs (28 atoms, 3×3×3 k-mesh): from 17 s (bands at 11 k-points) to 2.8 min (bands at 320 k-points) on 16 vCPUs (AMD EPYC), summing to 8.2 min.", "BoltzTraP2, band interpolation and Boltzmann transport (28 atoms, 12 bands, 273 irreducible k-points): 10 s on 4 vCPUs (AMD EPYC).", "Together these used 2.2 vCPU-hours."]}}